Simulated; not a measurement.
{"formula": "CoGa2GeO6", "space_group": "C2/c", "property": "Bader charges", "method": {"name": "r²SCAN+U (U = 2.3 eV on Co), with Bader's analysis of the density", "program": "our DFT code", "known_error": "In our tests on over 100 crystals, our DFT code's and VASP's mean charges of an element differed by 0.01 e in the median, and by about 0.3 e at most, in perchlorates, where our DFT code's match a calculation with all the electrons."}, "notes": ["A Bader charge is not an oxidation state: in a salt it's usually smaller, and in an alloy it also counts how the atoms share the space.", "Our own script averages the atoms' charges, and gives any maximum of the density on a bond between two like atoms of a non-metal or metalloid to those atoms.", "The remaining notes are on the crystal's structure and ground state.", "In our tests on oxides, the gap in r²SCAN with a U missed measured ones by 0.5 eV on average, and was about as often too wide as too narrow.", "r²SCAN+U can choose the wrong magnetic order, or give one to a crystal that really has none."], "values": {"mean_charges_e": {"Co": 1.42, "Ga": 1.95, "Ge": 2.57, "O": -1.31}, "mean_basin_volumes_Å3": {"Co": 9.0, "Ga": 8.5, "Ge": 6.1, "O": 12.2}}, "structure": {"cell": {"a": 9.339, "b": 8.837, "c": 5.157, "beta": 97.81}, "sites": [["Co", "4e", 0, 0.0871, 0.25], ["Ga", "8f", 0.1865, 0.4028, 0.2951], ["Ge", "4e", 0, 0.7348, 0.25], ["O", "8f", 0.1044, 0.2555, 0.0805], ["O", "8f", 0.1147, 0.1035, 0.6321], ["O", "8f", 0.129, 0.4136, 0.63]], "relaxed_in": "r²SCAN+U (U = 2.3 eV on Co)", "starting_structure": "a calculated one from the Alexandria database"}, "ground_state": {"method": "r²SCAN+U", "program": "our DFT code", "energy_above_hull_meV_per_atom": 35, "magnetic_order": "antiferromagnetic"}, "run_times": {"this_property": ["Our DFT code, r²SCAN+U single point with Bader charges (40 atoms, 96 k-points, spin-polarised): 55 s on 16 vCPUs (AMD EPYC)."]}}